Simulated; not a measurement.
{"property": "binding energies and charge levels of a defect pair", "host": "wurtzite ZnO", "formula": "ZnO", "space_group": "P6_3mc", "defect": "Ag on a site of Zn next to an interstitial Li", "symbol": "Ag_Zn–Li_i", "method": "The defects' values and the gaps are calculated by DFT, and not measured. The main ones are the hybrid HSE06's, with PBE0's and r²SCAN's beside them where those were obtained. The program is the DFT code, a plane-wave PAW code, at 420 eV, with one mean-value k-point in each supercell. In every functional the cell is held at r²SCAN's lattice, and the host's sites and the distances between them are r²SCAN's. At each charge r²SCAN relaxed many starts in the small cell (sites, bonds made or broken, spins and random moves), and the best of those in the main cell. HSE06 then relaxed the best few at the charges that might be stable, with further starts where a carrier might settle on one atom. PBE0, whose gap is wider, relaxed HSE06's lowest states again. Charged cells have Kumagai and Oba's correction (Phys. Rev. B 89, 195205), by our own code, with the static permittivity. Band edges are the perfect crystal's in the same functional, a hybrid's from a coarse mesh plus r²SCAN's change to a fine one, and they aren't shifted to the measured gap. As a check of the size, r²SCAN's lowest structures were relaxed again in the large cell. There is no spin–orbit coupling, dispersion term or vibrational energy. Each run's spin is collinear and fixed. Open shells with no net spin were tried only on dangling bonds in a covalent crystal, or where some moments had turned over by themselves. Holes on separate anions were mostly tried only with parallel spins, so their net spin is undecided.", "known_error": "Against 60 measured levels of pairs, most of them in Si and none a deep one in an oxide, this method's HSE06 missed by 0.09 eV on average and by at most 0.42, so close levels or spins may be in the wrong order, and 14 of the 60 came out metastable or at or beyond a band's edge. Against 18 measured binding energies HSE06 missed by 0.21 eV on average and by at most 0.74, nearly always binding too strongly. Other functionals' values weren't checked against measurements. Levels in wide-gap oxides and nitrides are probably less sure, since they move with the share of exact exchange. The large cell moved about 95% of r²SCAN's levels and bindings by 0.09 eV or less, though it tends to move a layered host's further. Searching 61 defects again, with three times the random moves, found a lower state in HSE06 for 5 of them, by 0.2 to 0.5 eV, and at 7 of 183 stable charges.", "definitions": "The two parts are nearest neighbours of their kinds of site, and an interstitial lies beside its partner or on an atom beside it. A binding energy is the separate parts' energy less the pair's, so it's positive where they attract. At a fixed charge the parts share it in the cheapest way that their counted states allow, which may leave a hole (h⁺) or an electron (e⁻) to the crystal. At a given Fermi level each has its own stable charge, and electrons come and go at that level. A neutral defect is the lowest of its neutral state and its charged ones with their carriers given to the crystal, at the band's edge or self-trapped. Each charge has the lowest sites, shape and spin that were found for it, so a level may join states on unlike sites. Levels are thermodynamic. Stable charges, structures and unlabelled values are HSE06's. A level at or just beyond an edge is of a localised state, and may lie inside the real gap, above all where HSE06's is too narrow. Another functional's values are for the same charges, from its own valence band, and may lie outside its own gap. They're left out where no such state was obtained in it, or its lowest isn't counted. A state isn't counted if a carrier has over 30% of its weight spread on the far half of the atoms, so shallow, hydrogen-like levels are missing, and such a donor or acceptor shows as charged across the gap. Nor is one in which the host breaks down at an extreme charge, by joining its anions with more holes than the parts bring or by further atoms leaving their sites, though most that have a milder charge's shape do count, as do most pairs with v_O at +2. Such states weren't searched in full. A state's energy is its cell's less the perfect cell's, with its electrons exchanged at the valence band's top and no reservoir for its atoms. Its nearest atoms are in Å from its middle. An atom's moment is the spin in its share of the cell, which can be a neighbour's dangling bond's. A small v is a vacancy.", "notes_with_values_in_HSE06_unless_they_name_another_method": [], "band_gap_eV": {"HSE06": 2.53, "PBE0": 3.21, "r2SCAN": 1.24}, "binding_energies": {"at_fixed_charge": [{"reaction": "Ag_Zn(0) + Li_i(+1) → Ag_Zn–Li_i(+1)", "binding_eV": {"HSE06": 0.31, "PBE0": 0.3, "r2SCAN": 0.36, "r2SCAN_in_the_large_cell": 0.36}}, {"reaction": "Ag_Zn(-1) + Li_i(+1) → Ag_Zn–Li_i(0)", "binding_eV": {"HSE06": 0.83, "PBE0": 0.83, "r2SCAN": 0.83, "r2SCAN_in_the_large_cell": 0.82}}], "by_fermi_level_in_HSE06": [{"fermi_level": "the valence band's top", "reaction": "Ag_Zn(+1) + Li_i(+1) + e⁻ → Ag_Zn–Li_i(+1)", "binding_eV": {"HSE06": 0.03}}, {"fermi_level": "mid-gap", "reaction": "Ag_Zn(-1) + Li_i(+1) → Ag_Zn–Li_i(0)", "binding_eV": {"HSE06": 0.83}}, {"fermi_level": "the conduction band's bottom", "reaction": "Ag_Zn(-1) + Li_i(+1) → Ag_Zn–Li_i(0)", "binding_eV": {"HSE06": 0.83}}], "between_neutral_defects_in_HSE06": {"binding_eV": {"HSE06": 2.23}, "with_their_carriers_in_the_crystal": ["Li_i(+1)"]}}, "stable_charges_in_HSE06": [1, 0], "charge_transition_levels": [{"transition": "(+1/0)", "above_valence_band_eV": {"HSE06": 0.61, "PBE0": 0.96, "r2SCAN": 0.02, "r2SCAN_in_the_large_cell": 0.03}, "below_conduction_band_in_HSE06_eV": 1.92}], "parts_alone": {"Ag_Zn": {"stable_charges_in_HSE06": [1, 0, -1], "charge_transition_levels": [{"transition": "(+1/0)", "above_valence_band_eV": {"HSE06": 0.28, "PBE0": 0.62, "r2SCAN": -0.09, "r2SCAN_in_the_large_cell": -0.07}, "below_conduction_band_in_HSE06_eV": 2.25}, {"transition": "(0/-1)", "above_valence_band_eV": {"HSE06": 1.14, "PBE0": 1.5, "r2SCAN": 0.49, "r2SCAN_in_the_large_cell": 0.5}, "below_conduction_band_in_HSE06_eV": 1.39}]}, "Li_i": {"stable_charges_in_HSE06": [1], "charge_transition_levels": []}}, "states": [{"method": "HSE06", "charge": 2, "stable_for_fermi_levels_eV": null, "net_spin_μB": 2, "structure": "One Li lies between the sites, with 3 O at 1.84 to 1.90 Å and 6 Zn at 2.35 to 2.50 Å. One Ag lies on a 4-fold site of Zn, with 4 O at 2.09 to 2.18 Å. Those two atoms are 4.01 Å apart. Its largest moments, in μB, are 0.59 on Ag, 0.39 on O, 0.38 on O and 0.38 on O.", "energy_eV": {"HSE06": -4477.836}, "of_which_Kumagai_Oba_correction_eV": 0.946}, {"method": "HSE06", "charge": 1, "stable_for_fermi_levels_eV": [0.0, 0.61], "net_spin_μB": 1, "structure": "One Li lies between the sites, with 3 O at 1.83 to 1.95 Å, 5 Zn at 2.42 to 2.59 Å and 1 Ag at 2.60 Å. One Ag lies 0.54 Å from a 4-fold site of Zn, with 4 O at 2.03 to 2.38 Å and 1 Li at 2.60 Å. Those two atoms are 2.60 Å apart. Its largest moments, in μB, are 0.42 on Ag, 0.18 on O and 0.16 on O.", "energy_eV": {"HSE06": -4478.035}, "of_which_Kumagai_Oba_correction_eV": 0.307, "nearest_atoms": ["Li 0.00 1.07 -0.73", "Ag 0.00 -1.07 0.73", "O -1.62 0.36 -0.26", "O 1.62 0.35 -0.26", "O 0.00 2.96 -0.24", "O 0.00 -2.74 -0.43", "O 0.00 -0.54 2.70", "Zn -1.74 2.21 0.50", "Zn 1.74 2.21 0.50", "Zn -1.72 0.26 -2.29", "Zn 1.72 0.25 -2.29", "Zn 0.00 3.16 -2.26", "O 0.00 -0.59 -2.80"], "next_state_found": {"method": "HSE06", "higher_by_eV": {"HSE06": 0.12}, "net_spin_μB": 1, "structure": "One Li lies between the sites, with 3 O at 1.84 to 1.90 Å and 6 Zn at 2.35 to 2.49 Å. One Ag lies on a 4-fold site of Zn, with 4 O at 2.10 to 2.30 Å. Those two atoms are 4.14 Å apart. Its largest moments, in μB, are 0.43 on Ag, 0.24 on O and 0.23 on O."}}, {"method": "HSE06", "charge": 0, "stable_for_fermi_levels_eV": [0.61, 2.53], "net_spin_μB": 0, "structure": "One Li lies between the sites, with 3 O at 1.82 to 1.98 Å, 5 Zn at 2.41 to 2.66 Å and 1 Ag at 2.47 Å. One Ag lies 0.50 Å from a 4-fold site of Zn, with 4 O at 2.15 to 2.48 Å and 1 Li at 2.47 Å. Those two atoms are 2.47 Å apart.", "energy_eV": {"HSE06": -4477.426}, "of_which_Kumagai_Oba_correction_eV": 0, "nearest_atoms": ["Li 0.00 1.03 -0.67", "Ag 0.00 -1.03 0.67", "O -1.69 0.45 -0.36", "O 1.70 0.45 -0.36", "O 0.00 2.97 -0.28", "O 0.00 -2.87 -0.45", "O 0.00 -0.61 2.79", "Zn -1.76 2.24 0.45", "Zn 1.76 2.24 0.45", "Zn -1.71 0.29 -2.34", "Zn 1.71 0.29 -2.34", "Zn 0.00 3.14 -2.30", "O 0.00 -0.59 -2.84"], "next_state_found": {"method": "HSE06", "higher_by_eV": {"HSE06": 0.04}, "net_spin_μB": 0, "structure": "One Li lies between the sites, with 4 O at 1.86 to 2.02 Å, 1 Ag at 2.21 Å and 3 Zn at 2.38 to 2.47 Å. One Ag lies 0.93 Å from a 4-fold site of Zn, with 3 O at 2.08 to 2.31 Å, 1 Li at 2.21 Å and 2 Zn at 2.70 to 2.73 Å. Those two atoms are 2.21 Å apart."}}], "search": {"charges_tried": [-2, -1, 0, 1, 2, 3], "r2SCAN_relaxations_in_the_small_cell": 269, "r2SCAN_relaxations_in_the_main_cell": 22, "HSE06_relaxations": 19}, "host_crystal": {"lattice": "relaxed in r²SCAN", "primitive_cell_Å": ["3.2351 0.0000 0.0000", "-1.6176 2.8017 0.0000", "0.0000 0.0000 5.2112"], "atoms_Å": ["Zn 0.0000 1.8678 5.2096", "Zn 1.6176 0.9339 2.6040", "O 0.0000 1.8678 1.9767", "O 1.6176 0.9339 4.5823"], "static_permittivity_in_r2SCAN_xx_yy_zz": [8.8, 8.8, 9.7], "supercells": {"small": {"atoms": 72, "nearest_image_Å": 10}, "main": {"atoms": 140, "nearest_image_Å": 12.4, "matrix": [[2, 4, -1], [1, -3, -1], [-4, -3, -1]], "k_point": [0.23, -0.23, 0.25]}, "large": {"atoms": 280, "nearest_image_Å": 16}}}, "run_times": ["search of many r²SCAN relaxations, four at a time, in the small cell, 9 runs (72 to 73 atoms): 316 to 1,216 s each on 16 vCPUs (AMD EPYC, Intel Xeon).", "r²SCAN relaxation, in the main cell, 23 runs: 40 to 212 s each on 8 vCPUs (AMD EPYC).", "HSE06 band edges, in the primitive cell (4 atoms): 8 s on 32 vCPUs (AMD EPYC).", "r²SCAN band edges, in the primitive cell, 2 runs (4 atoms): 5 to 10 s each on 32 vCPUs (AMD EPYC).", "HSE06 relaxation, in the main cell, 20 runs: 5 to 32 s each on one H100.", "r²SCAN relaxation, in the large cell: 57 s on 32 vCPUs (AMD EPYC).", "r²SCAN relaxation, in the large cell, 2 runs: 6 to 8 s each on one H100.", "PBE0 relaxation, in the main cell, 3 runs: 5 to 8 s each on one H100.", "PBE0 band edges, in the primitive cell (4 atoms): 7 s on 32 vCPUs (AMD EPYC)."]}